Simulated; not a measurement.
{"formula": "Rb3MgCd2Cl9", "space_group": "P-3m1", "property": "electric field gradients and quadrupole couplings", "method": {"name": "r²SCAN+rVV10", "program": "dft", "known_error": "In our tests on 74 crystals, 83 quadrupole couplings of various elements lay typically 10% from the measured ones, and within 25% four times in five, though small ones can be far off."}, "notes": ["The gradients are for atoms at rest. Vzz is the tensor's principal value of largest size. A coupling is the size of eQVzz/h, for the isotope's tabulated quadrupole moment Q (Stone, IAEA, INDC(NDS)-0833, 2021). A site's number counts its element's sites in the structure's order.", "The remaining notes are on the crystal's structure and ground state.", "The gap of a halide in r²SCAN+rVV10 is typically 25 to 35% too narrow, by our tests."], "structure": {"cell": {"a": 7.222, "c": 8.851}, "sites": [["Rb", "1a", 0, 0, 0], ["Rb", "2d", "1/3", "2/3", 0.3315], ["Mg", "1b", 0, 0, 0.5], ["Cd", "2d", "1/3", "2/3", 0.8265], ["Cl", "3e", 0.5, 0, 0], ["Cl", "6i", 0.1624, 0.8376, 0.6613]], "relaxed_in": "r²SCAN+rVV10", "starting_structure": "a calculated one from the Alexandria database"}, "values": {"sites": {"Rb1": {"Vzz_1e21_V_per_m2": -0.032, "asymmetry": 0.0, "isotope": "87Rb", "quadrupole_coupling_size_MHz": 0.104, "highest_NQR_line_MHz": 0.052}, "Rb2": {"Vzz_1e21_V_per_m2": 0.027, "asymmetry": 0.0, "isotope": "87Rb", "quadrupole_coupling_size_MHz": 0.088, "highest_NQR_line_MHz": 0.044}, "Mg": {"Vzz_1e21_V_per_m2": 0.042, "asymmetry": 0.0, "isotope": "25Mg", "quadrupole_coupling_size_MHz": 0.2, "highest_NQR_line_MHz": 0.06}, "Cd": {"Vzz_1e21_V_per_m2": -0.143, "asymmetry": 0.0}, "Cl1": {"Vzz_1e21_V_per_m2": 11.8, "asymmetry": 0.0, "Vzz_axis": "towards a neighbouring Cd", "isotope": "35Cl", "quadrupole_coupling_size_MHz": 23.2, "highest_NQR_line_MHz": 11.6}, "Cl2": {"Vzz_1e21_V_per_m2": 9.97, "asymmetry": 0.0, "Vzz_axis": "along its bonds to Cd and Mg", "isotope": "35Cl", "quadrupole_coupling_size_MHz": 19.7, "highest_NQR_line_MHz": 9.85}}}, "ground_state": {"method": "r²SCAN+rVV10", "program": "dft", "energy_above_hull_meV_per_atom": 18, "magnetic_order": "none"}, "notes_on_the_results": {"notes": ["By Löwdin's projections, Cl1's p orbital along the axis of Vzz holds 1.81 electrons, and the two across it 1.96 each on average; Cl2's p orbital along the axis of Vzz holds 1.84 electrons, and the two across it 1.96 each on average. These counts move charge from anions to cations, so they compare only between sites with like neighbours, and to about 0.03 electron. In our tests an imbalance of under 0.2 electron followed the gradient poorly."]}, "run_times": {"this_property": ["r²SCAN+rVV10 single point with electric field gradients (15 atoms, 5×5×5 k-mesh): 27 s on 4 vCPUs (Intel Xeon).", "r²SCAN+rVV10 single point (15 atoms, 5×5×5 k-mesh): 35 s on 4 vCPUs (Intel Xeon).", "Together these used 4.1 vCPU-minutes."]}}